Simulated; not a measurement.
{"formula": "YAlF6", "space_group": "Fm-3m", "property": "point defect", "of": {"defect": "O on F's site"}, "method": {"name": "HSE06 supercell at one k-point, with the atoms held where r²SCAN left them after a search in PBEsol, and corrected for its size", "program": "VASP 6.6.1, with our DFT code for the band gap and the permittivities, and pydefect 0.10.1 for the correction"}, "notes": ["Charges from +1 to −1 were calculated, in a supercell of 48 atoms whose images lie 9.7 Å apart. There, at one mean-value k-point, away from Γ, VASP relaxed ten defect structures with PBEsol, and then, with r²SCAN, the best at each charge that the defect held. A relaxation stops, often at its first step in the second functional, once it is predicted to gain under 4 meV more in the first or 8 meV in the second, and that gain is counted. One that runs out of steps may have up to 50 meV left. The size correction (after Kumagai and Oba) uses a static permittivity of 5.1.", "Each charge's spin was chosen at a k-point that splits degenerate levels, and in PBEsol unless another came close there, so a higher one may be the true one. Only the nearest neighbours are listed, so longer bonds may be left out.", "The remaining notes are on the crystal's structure and ground state.", "The gap of a halide in r²SCAN is typically 25 to 35% too narrow, by our tests."], "caution": "Some of these results are doubtful; see the notes after them.", "values": {"host_band_gap_eV": 9.56, "stable_charges": [1, 0, -1], "transition_levels": [{"charges": "+1/0", "above_valence_band_eV": 1.8, "below_conduction_band_eV": 7.76}, {"charges": "0/-1", "above_valence_band_eV": 4.8, "below_conduction_band_eV": 4.76}]}, "structure": {"cell": {"a": 7.949}, "sites": [["Y", "4a", 0, 0, 0], ["Al", "4b", 0.5, 0.5, 0.5], ["F", "24e", 0.273, 0, 0]], "relaxed_in": "r²SCAN", "starting_structure": "a calculated one from the Alexandria database"}, "ground_state": {"method": "r²SCAN", "program": "our DFT code", "energy_above_hull_meV_per_atom": 43, "magnetic_order": "none"}, "notes_on_the_results": {"notes": ["VASP then ran HSE06 on three of the defect's structures and on the perfect cell, with the atoms held. Those are the states that were stable in r²SCAN or might become so, and the hybrid hasn't tested any other charge. The valence-band top is the perfect cell's highest level, moved by r²SCAN's step from its k-point to the true top, and the gap of 9.6 eV is HSE06's by our DFT code.", "As the Fermi level rises through the gap, the defect's charge goes from +1 to 0, then −1. (+1/0) lies 1.80 eV above the valence-band top and 7.76 eV below the conduction-band bottom. (0/−1) lies 4.80 eV above the valence-band top and 4.76 eV below the conduction-band bottom.", "Counting from the valence-band top, the study from r²SCAN's energies, in the same gap, has (+1/0) at 1.86 eV; (0/−1) at 4.77 eV.", "At a charge of −1, it has 1 Al at 1.73 Å and 1 Y at 2.00 Å, where F had 1 Al at 1.80 Å and 1 Y at 2.17 Å. At a charge of 0, with one unpaired electron and 93% of the atoms' spin on one O, it has 1 Al at 1.83 Å and 1 Y at 2.22 Å, where F had 1 Al at 1.80 Å and 1 Y at 2.17 Å. At a charge of +1, with two unpaired electrons and 87% of the atoms' spin on one O, it has 1 Al at 1.92 Å and 1 Y at 2.48 Å, where F had 1 Al at 1.80 Å and 1 Y at 2.17 Å.", "HSE06 often makes so wide a gap too narrow, by a few tenths of an eV or, in the widest, by over 2 eV, so levels may lie further from one edge or both than is given, and one just inside the true gap may be missed."], "on_the_method": {"known_error": "Only two deep acceptors' levels were checked, which were 0.06 and 0.13 eV deeper than measured."}}, "run_times": {"this_property": ["Our DFT code, r²SCAN single point (8 atoms, 4×4×4 k-mesh): 6 s on 4 vCPUs (Intel Xeon).", "Our DFT code, HSE06 single point (8 atoms, 4×4×4 k-mesh): 13 s on 16 vCPUs (Intel Xeon).", "Our DFT code, r²SCAN single point with band energies (8 atoms, 5×5×5 k-mesh, bands at 4 k-points): 6 s on 4 vCPUs (Intel Xeon).", "Our DFT code, r²SCAN DFPT Γ-point phonons, permittivity and Born charges with their ground state (8 atoms, 4×4×4 k-mesh, further k-points of its own for the field's response): 30 s on 4 vCPUs (Intel Xeon).", "pydefect, finite-size charge corrections, 11 runs: 2 to 3 s each on 4 vCPUs (AMD EPYC), summing to 24 s.", "Its runs, timed or not, include those on the perfect crystal, and the semilocal search for the defect's structures."]}}